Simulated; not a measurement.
{"formula": "La3Pd2Al4", "space_group": "C2/m", "property": "orbital make-up of the electronic states", "method": {"name": "r²SCAN, with Löwdin's projections of the states", "program": "our DFT code", "known_error": "In our tests on 61 crystals, our DFT code and VASP agreed within 0.05 eV on a centre and 1 point on a share nine times in ten, but another choice of orbitals often changes a share by 10 to 60% of itself, and typically moves a centre by 0.1 eV, or by 0.3 for an early metal's d and 0.7 for a metal's p."}, "notes": ["Our DFT code projects the states on free atoms' orbitals, made orthogonal by Löwdin's method, and our own script averages over energy, so counts and shares are approximate.", "A shell's centre is the mean energy of the middle 80% of its filled states, over all its element's atoms, and its marks are the means around their 10% and 90% points. Its count includes its share of the bonds, so a formally empty shell has one too.", "Energies are from the Fermi level, and states are counted down to −12 eV, or −17 for La 5d and Al 3p. A shell may have gaps between its marks, so its centre is a mean and needn't be a level. Weight in a distant band can pull a mark far out, and the centre too.", "Densities of states are of both spins, and are converged to about 5%, except beside narrow peaks and in dips. Those at the Fermi level are averaged over about 0.1 eV, so beside a steep edge they take in its tail.", "The rest of the states lies in shells that aren't named, such as most elements' outer s, or in no orbital, as between the atoms. Most metals' empty p shells aren't projected on, so their neighbours' counts and shares take in part of that weight.", "The d shell of La is wide enough to take in part of the neighbours' states, so its weight in the filled states and at the Fermi level can be too high.", "The f shell of La is empty in the free atom, so its count is mixed in from other states, and its weight in the filled states and at the Fermi level depends much on the projection."], "caution": "The crystal's structure or ground state is in some doubt; see the notes after the results.", "values": {"filled_shells": {"La 5d": {"electrons_per_atom": 2.2, "centre_eV": -1.85, "lower_mark_eV": -5.3, "upper_mark_eV": -0.2}, "La 4f": {"electrons_per_atom": 0.1, "centre_eV": -1.42, "lower_mark_eV": -4.2, "upper_mark_eV": -0.1}, "Pd 4d": {"electrons_per_atom": 9.3, "centre_eV": -3.62, "lower_mark_eV": -4.7, "upper_mark_eV": -2.5}, "Al 3p": {"electrons_per_atom": 2.0, "centre_eV": -2.08, "lower_mark_eV": -4.9, "upper_mark_eV": -0.3}}, "states_at_the_fermi_level_per_eV_per_atom": 0.71, "mean_states_per_eV_per_atom_in_ranges_from_the_fermi_level": {"−1.5 to 0 eV": 0.68, "−0.3 to 0 eV": 0.79, "0 to 0.3 eV": 0.71, "0 to 1.5 eV": 0.68}, "shares_at_the_fermi_level_percent": {"La 5d": 44, "Al 3p": 34, "Pd 4d": 7, "La 4f": 4, "the rest": 11}, "states_at_the_fermi_level_per_eV_per_atom_of_its_element": {"La 5d": 0.95, "La 4f": 0.093, "Pd 4d": 0.24, "Al 3p": 0.54}}, "structure": {"cell": {"a": 11.141, "b": 4.58, "c": 8.532, "beta": 102.32}, "sites": [["La", "2a", 0, 0, 0], ["La", "4i", 0.3951, 0, 0.2986], ["Pd", "4i", 0.3085, 0, 0.6358], ["Al", "4i", 0.1136, 0, 0.4172], ["Al", "4i", 0.2783, 0, 0.9196]], "relaxed_in": "r²SCAN", "starting_structure": "a calculated one from the Alexandria database"}, "ground_state": {"method": "r²SCAN", "program": "our DFT code", "energy_above_hull_meV_per_atom": 91, "magnetic_order": "none"}, "notes_on_the_results": {"notes": ["Within 1.5 eV of the Fermi level the density of states, per eV and atom and averaged over about 0.1 eV, is highest (0.86) at +0.50 eV. It stays above half of that from −1.58 to +1.43 eV, which reaches beyond those 1.5 eV. Within 1.5 eV of the Fermi level it is lowest (0.40) at +1.45 eV.", "The remaining notes are on the crystal's structure and ground state.", "Started from a learned potential's guess instead, DFT relaxes the crystal into another form, with space group C2/m and 23.96 Å³ per atom, which is 26 meV per atom lower.", "Another structure of this formula, one from Alexandria in space group C2/m too but with its atoms arranged differently, lies 41 meV per atom below the crystal."]}, "run_times": {"this_property": ["Our DFT code, r²SCAN single point with density of states (9 atoms, 405 k-points, 2,048-point k-mesh for the density of states): 66 s on 16 vCPUs (Intel Xeon)."]}}